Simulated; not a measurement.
{"formula": "Sn", "space_group": "Fd-3m", "property": "the optical frequencies, with the atoms that move in each", "method": {"name": "lattice dynamics at Γ, starting from the crystal as relaxed in LDA", "program": "our DFT code", "run_in": "LDA", "as_run": ["Our DFT code calculated the vibrations at Γ by perturbation theory in LDA, for the relaxed crystal."], "in_general": "The harmonic frequencies at the zone centre of the primitive cell are calculated in the ground state's own method and magnetic order, for a metal or an insulator. They leave out the longitudinal shift, anharmonicity and the rest of the zone, so they can't show that a crystal is stable. Against 15 or more crystals' measurements, r²SCAN's and HSE06's highest frequency was typically 2 or 3% off, more if soft. Our DFT code gives the force constants, or VASP the forces on displaced atoms, from which our own scripts take them. The scripts impose the crystal's symmetry and the acoustic sum rule, and find the modes."}, "notes": ["Our DFT code calculated the vibrations at Γ by perturbation theory in LDA, for the relaxed crystal."], "values": {"lowest_optical_vibration_at_Γ_in_cm⁻¹": 185, "highest_vibration_at_Γ_without_the_longitudinal_shift_in_cm⁻¹": 185}, "structure": {"origin_choice": 2, "cell": {"a": 6.473}, "sites": [["Sn", "8a", 0.125, 0.125, 0.125]], "relaxed_in": "LDA", "starting_structure": "a measured one from the Crystallography Open Database"}, "notes_on_the_results": {"notes": ["Optical vibrations at Γ in cm⁻¹: 185 (×3).", "The root mean square of all the frequencies at Γ, with the three acoustic ones as zero, is 131 cm⁻¹."]}, "run_times": {"this_calculation": ["Our DFT code, LDA DFPT Γ-point phonons with their ground state (2 atoms, 14×14×14 k-mesh): 18 s on 4 vCPUs (Intel Xeon)."]}}